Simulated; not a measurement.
{"series": "Loss of X from CHX3 as a radical, in the gas", "what_changes": "the ligand X", "about": "These values are gathered from the members' own records, and the series may have further members that aren't given here. A pair of members is compared in the methods that have both. The methods disagree on it if two put it in opposite orders, each by more than any stated margin, and it's otherwise too close to tell if one is within that margin. Signs are counted likewise. A percentage is null where the mean size is within the margin. Agreement between methods doesn't show that they're right.", "quantities": [{"quantity": "the reaction's enthalpy at 298 K, in kJ/mol", "methods_and_checks": ["Single points, in Gaussian bases, on PBE0-D3(BJ) structures, with shared vibrational and spin–orbit terms. CCSD(T) is in a triple-zeta basis, with MP2's correction to quadruple zeta. A member may never have been made. The check that follows covers only the members that are marked as within it. On 36 measured main-group bond enthalpies (nearly all to H, halogens or alkyls, and none of them to Ga or In), ωB97M-V is off by a mean of 10 kJ/mol (3.1%), and passes the marks that were set beforehand."], "members": [{"member": "CHF3 (X = F)", "note": "It's within the check.", "ωB97M-V": 530.1, "PBE0-D3(BJ)": 514.6, "r²SCAN-D4": 513.7, "ωB97M(2)": 527.6, "CCSD(T)": 527.9}, {"member": "CHCl3 (X = Cl)", "note": "It's within the check.", "ωB97M-V": 311.2, "PBE0-D3(BJ)": 300.5, "r²SCAN-D4": 291.9, "ωB97M(2)": 310.5, "CCSD(T)": 305.0}, {"member": "CHBr3 (X = Br)", "note": "It's within the check.", "ωB97M-V": 242.7, "PBE0-D3(BJ)": 241.3, "r²SCAN-D4": 233.3, "ωB97M(2)": 252.8, "CCSD(T)": 249.4}, {"member": "CHI3 (X = I)", "note": "It's within the check.", "ωB97M-V": 177.5, "PBE0-D3(BJ)": 178.0, "r²SCAN-D4": 164.0, "ωB97M(2)": 191.3, "CCSD(T)": 188.8}], "agreement": {"margin": 4.0, "all methods": {"on_each_member's_sign": {"agree": 4, "disagree": 0}, "on_each_pair's_order": {"agree": 6, "disagree": 0}}, "PBE0-D3(BJ) against ωB97M-V": {"on_each_member's_sign": {"agree": 4, "disagree": 0}, "on_each_pair's_order": {"agree": 6, "disagree": 0}, "mean_difference": -6.77, "mean_absolute_difference_as_percent_of_the_mean_size": 2.2, "mean_absolute_difference_in_changes_between_members_as_percent_of_their_mean_size": 5.1}, "r²SCAN-D4 against ωB97M-V": {"on_each_member's_sign": {"agree": 4, "disagree": 0}, "on_each_pair's_order": {"agree": 6, "disagree": 0}, "mean_difference": -14.6, "mean_absolute_difference_as_percent_of_the_mean_size": 4.6, "mean_absolute_difference_in_changes_between_members_as_percent_of_their_mean_size": 2.9}, "ωB97M(2) against ωB97M-V": {"on_each_member's_sign": {"agree": 4, "disagree": 0}, "on_each_pair's_order": {"agree": 6, "disagree": 0}, "mean_difference": 5.18, "mean_absolute_difference_as_percent_of_the_mean_size": 2.1, "mean_absolute_difference_in_changes_between_members_as_percent_of_their_mean_size": 5.3}, "CCSD(T) against ωB97M-V": {"on_each_member's_sign": {"agree": 4, "disagree": 0}, "on_each_pair's_order": {"agree": 6, "disagree": 0}, "mean_difference": 2.4, "mean_absolute_difference_as_percent_of_the_mean_size": 2.1, "mean_absolute_difference_in_changes_between_members_as_percent_of_their_mean_size": 5.5}}}, {"quantity": "the length of the bond that breaks, in Å", "methods_and_checks": ["Relaxed in PBE0-D3(BJ), in the DFT code. On 33 measured gas-phase bond lengths, PBE0-D3(BJ) is off by a mean of 0.009 Å (0.5%), and passes the marks that were set beforehand."], "members": [{"member": "CHF3 (X = F)", "PBE0-D3(BJ)": 1.332}, {"member": "CHCl3 (X = Cl)", "PBE0-D3(BJ)": 1.759}, {"member": "CHBr3 (X = Br)", "PBE0-D3(BJ)": 1.92}, {"member": "CHI3 (X = I)", "PBE0-D3(BJ)": 2.129}]}]}